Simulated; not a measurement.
{"formula": "BaLaAg2", "space_group": "P2_1/m", "property": "relaxed structure and formation energy", "method": {"name": "r²SCAN", "program": "dft", "known_error": "On alloys and other crystals with few anions or none in our tests, it missed measured formation enthalpies by 0.05 eV per atom and volumes by 1.5% on average. Its competing phases and elements may have used any of our builds. Put on one zero, their energies agreed within 0.13 meV per atom in nine of ten, but about one magnetic run in fifty ended in another state."}, "notes": ["A learned potential took the relaxation's first steps, and DFT finished it. No distortion of lower symmetry was looked for, except any that an order of spins or orbitals brings, so the crystal may be unstable against one.", "The hull is built from a list of measured and predicted phases of these elements, in the same method. Most of those were relaxed by a learned potential and then loosely by DFT, which in a few left the potential's cell as it was.", "In our tests the cohesive energies of 22 transition metals missed by 0.4 eV per atom on average, and a compound carries its elements' errors in proportion.", "The states at the Fermi level are averaged over about 0.1 eV.", "A label such as Ag1 counts that element's sites, in the structure's order.", "The formation energy is relative to bcc Ba, double hcp La and fcc Ag."], "values": {"formation_energy_eV_per_atom": -0.219, "energy_above_hull_meV_per_atom": 48, "cohesive_energy_eV_per_atom": 3.15, "band_gap_eV": 0.0, "states_at_fermi_level_per_eV_per_atom": 0.92, "unenhanced_sommerfeld_coefficient_mJ_per_K2_per_mol_of_atoms": 2.16, "density_g_per_cm3": 6.44, "volume_Å3_per_atom": 31.7, "magnetic_order": "none", "dimensions_of_bonding": 3, "is_polar": false, "nearest_neighbours_Å": {"Ag–Ag": 2.92, "La–Ag": 3.21, "Ba–Ag": 3.29}, "neighbours": {"Ba": "7 Ag at 3.29 to 3.63 Å, 3 La (1 at 4.05 and 2 at 4.08 Å) and 2 Ba at 4.18 Å", "La": "7 Ag at 3.21 to 3.43 Å and 3 Ba (1 at 4.05 and 2 at 4.08 Å)", "Ag1": "2 Ag at 2.92 Å (119° apart), 3 La (1 at 3.24 and 2 at 3.37 Å) and 4 Ba (1 at 3.29, 1 at 3.38 and 2 at 3.63 Å)", "Ag2": "2 Ag at 3.14 Å, 4 La (2 at 3.21, 1 at 3.30 and 1 at 3.43 Å) and 3 Ba (1 at 3.37 and 2 at 3.43 Å)"}, "lowest_mixture_of_other_formulas": [{"formula": "BaAg", "space_group": "Pnma", "share_of_atoms": 0.5, "formation_energy_eV_per_atom": -0.267, "structure_is_from": "the Materials Project"}, {"formula": "LaAg", "space_group": "Pnma", "share_of_atoms": 0.5, "formation_energy_eV_per_atom": -0.268, "structure_is_by_analogy": true}], "energy_above_that_mixture_meV_per_atom": 48}, "structure": {"cell": {"a": 6.269, "b": 5.026, "c": 8.093, "beta": 95.95}, "sites": [["Ba", "2e", 0.1357, 0.25, 0.1885], ["La", "2e", 0.3643, 0.25, 0.6748], ["Ag", "2e", 0.6091, 0.25, 0.0471], ["Ag", "2e", 0.8552, 0.25, 0.5226]], "relaxed_in": "r²SCAN", "before_relaxation": {"source": "a calculated one from the Open Quantum Materials Database", "space_group": "P2_1/m", "cell": {"a": 6.25, "b": 5.024, "c": 7.931, "beta": 93.89}, "sites": [["Ba", "2e", 0.1357, 0.25, 0.184], ["La", "2e", 0.3671, 0.25, 0.6733], ["Ag", "2e", 0.6161, 0.25, 0.0478], ["Ag", "2e", 0.8526, 0.25, 0.5252]]}}, "notes_on_the_results": {"notes": ["Another structure of this formula, one from Alexandria in space group P4/mmm, lies 25 meV per atom below the crystal. That structure has a formation energy of −0.244 eV per atom and 30.7 Å³ per atom, and is listed with 4 atoms in its primitive cell. On its own mesh of k-points, that structure's gap is zero in r²SCAN.", "No lower state came from starting with parallel or opposed spins."]}, "run_times": {"relaxation_and_ground_state": ["The learned potential PET-MAD, first guess at the structure, which DFT may not use (8 atoms): 15 s on 4 vCPUs (AMD EPYC).", "r²SCAN single point, 5 runs (8 atoms): from 18 s (144 k-points, light settings) to 33 s (36 k-points, spin-polarised) on 4 vCPUs (Intel Xeon), summing to 1.9 min.", "r²SCAN single point, 9 runs: from 17 s (8 atoms, 144 k-points, spin-polarised, light settings) to 66 s (16 atoms, 72 k-points, spin-polarised, light settings) on 16 vCPUs (Intel Xeon), summing to 5.1 min.", "r²SCAN relaxation (8 atoms, 150 k-points, 5 steps): 33 s on 16 vCPUs (Intel Xeon).", "r²SCAN single point with band energies (8 atoms, 180 k-points, bands at 266 k-points): 32 s on 16 vCPUs (Intel Xeon).", "Together these used 1.8 vCPU-hours."]}}